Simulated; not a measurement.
{"film": "amorphous InGaZnO₄ (cooled at 3 K/ps)", "defect": "one added H", "method": "Plane-wave PAW DFT in VASP 6.6.1, with the potentials In_d, Ga_d_GW, Zn, O and H, at 450 eV, in a periodic amorphous cell of about 72 metal atoms, made self-consistent at the one k-point (¼, ¼, ¼). Each run begins with a rough one in PBEsol, which in a charged cell gives a BRMIX warning, as it starts from neutral atoms. Every run is a single point at a structure that r²SCAN relaxed in our DFT code, in a cell that a learned potential had quenched. A defect's structure is a minimum from a search about one site. It needn't be the lowest there, nor its charge the stable one. The cell has one defect for about 100 O, and a uniform background cancels any charge. Its O are matched to the perfect film's by the least movement, which also names any vacant site, and a distance from the defect is from the nearest of that site and its H. r²SCAN and LAK are meta-GGAs, and HSE06 is a screened hybrid. A hyperfine coupling, as ESR or ENDOR sees it, is between the cell's one unpaired electron and a nucleus, with the atoms at rest, scalar relativity and no spin–orbit coupling. It has an isotropic (Fermi contact) part and a dipolar one, and its principal values include both. The core's polarisation is included for O, and left out for the metals. The nuclear g-factors are 5.586 for ¹H, −0.758 for ¹⁷O, 1.231 for ¹¹⁵In, 1.344 for ⁶⁹Ga and 0.350 for ⁶⁷Zn, from PySCF's table. An atom's spin is that within its own sphere, so the atoms' spins add up to less than one, and H's small sphere holds only about 37% of a neutral H atom's. The spread is the share of the atoms over which the spin lies, by the participation ratio of their spins' sizes. The pattern's standard deviation is that in field of all the ESR lines together, resolved splittings included, from the couplings of all the cell's In, Ga and H, taken as those isotopes, over all directions, at a g of 2 and in a much greater field. It isn't one line's width, and where one nucleus gives most of it, ESR may see separate lines. In, Ga and Zn count as bonded to O within 2.65, 2.35 and 2.5 Å, and to H within 2.45, 2.2 and 2.25, and H to O within 1.3.", "film's_making": "The film is modelled by 8 cubic, periodic and stoichiometric cells of 168 atoms, with no surface and no hydrogen of their own. A learned potential cooled each from a melt, at 3 K/ps from 1,900 to 700 K, at no pressure. r²SCAN relaxed the cells to zero pressure, though a cube keeps a shear stress of about 1 GPa, and aged them: it put a vacancy (neutral, and +2) or a proton at each O, or a hydride beside each metal atom, relaxed, undid that and relaxed again, and kept any form that was over 0.04 eV lower with no O–O or metal–metal bond. A wider search can still find lower ones. A sputtered or ALD film isn't made so, and its structure may differ.", "known_errors": "Such a form is almost never the stable one, and many sites have none. Of about 2,100, 99% lay over the mean of the two neighbouring charges in HSE06, and a neutral H atom by 1.7 to 3.2 eV. In eight small radicals in r²SCAN, each element's largest principal values were on average within 3% of those of PySCF with all electrons. In another, whose spin lies in a p orbital of O, r²SCAN's isotropic part there was 50% too large, and HSE06's 4%. At a Zn with spin in its d shell, the core's term that is left out can exceed the isotropic coupling. In six defects' cells in r²SCAN, four k-points moved the largest isotropic coupling by at most 3%, though in three the gap closed, so a larger cell, which wasn't tried, might not hold the electron so. LAK's and HSE06's values are at r²SCAN's structure, and would differ at their own. No second code has repeated a film.", "lab_check": "Against the largest principal values at ten nuclei, of interstitial Zn in ZnSe, H in CaF₂, muonium in MgO and the radicals ZnH, GaO and InO, HSE06's median miss was 5%, with eight within 30%, which passes our bars of 15% and three quarters. r²SCAN's was 5%, and LAK's 6%. But the only Ga and In among them, in GaO and InO, were 46 and 68% too small in HSE06, 30 and 44% in r²SCAN, and 10 and 12% in LAK. We found no measured coupling of a vacancy, or in a film.", "series": "Hyperfine couplings: added H atoms in amorphous InGaZnO₄ (cooled at 3 K/ps)", "cell": {"name": "cell 5, site 112", "atoms_with_no_defect": "In24 Ga24 Zn24 O96", "side_Å": 12.88, "film's_density_g/cm³": 5.88}, "charge": "0", "hydrogen_is": "H on metal", "electrons": "one fewer than O²⁻, OH⁻, H⁻ and H₂ need, as with a neutral H atom or a hole on O", "energy_over_the_mean_of_the_two_neighbouring_charges'_forms_(at_−1,_the_one_that_was_searched_as_H⁻_on_metal)_in_HSE06_in_dft,_which_is_positive_if_this_form_is_never_the_stable_one_eV": 2.47, "spin's_spread": {"r²SCAN": 0.045, "LAK": 0.047, "HSE06": 0.035}, "atom_with_the_most_spin_in_its_sphere": {"r²SCAN": "O 94", "LAK": "O 94", "HSE06": "O 94"}, "nuclei,_which_are_any_H_and_the_atoms_with_the_most_spin_or_contact_density": [{"nucleus": "¹H of atom 168", "neighbours_(and_how_many_O_each_metal_has)": "Zn at 1.70 Å (4 O), Zn at 1.83 Å (5 O); nearest O at 2.48 and 2.57 Å", "spin_in_s,_p_and_d": {"r²SCAN": "0.174 0.000 0.000", "LAK": "0.172 0.000 0.000", "HSE06": "0.205 0.000 0.000"}, "isotropic_coupling_MHz": {"HSE06": 779}, "principal_values_MHz": {"HSE06": [778, 779, 782]}}, {"nucleus": "¹⁷O of atom 94", "neighbours_(and_how_many_O_each_metal_has)": "Zn at 1.97 Å (4 O), In at 2.17 Å (6 O), Zn at 2.22 Å (5 O), In at 2.26 Å (6 O)", "from_the_defect_Å": 2.48, "in_the_perfect_film": "Zn at 2.03 Å (5 O), In at 2.11 Å (5 O), In at 2.19 Å (6 O), Zn at 2.21 Å (5 O)", "moved_from_there_Å": 0.11, "spin_in_s,_p_and_d": {"r²SCAN": "0.005 0.183 0.000", "LAK": "0.005 0.189 0.000", "HSE06": "0.006 0.219 0.000"}, "isotropic_coupling_MHz": {"HSE06": -28}, "principal_values_MHz": {"HSE06": [12, 13, -111]}}, {"nucleus": "⁶⁷Zn of atom 62", "neighbours": "O at 1.97, 1.97, 2.07 and 2.14 Å; H at 1.70 Å; nearest metal Zn at 2.87 Å", "from_the_defect_Å": 1.7, "in_the_perfect_film": "O at 1.96, 2.02, 2.03, 2.10 and 2.30 Å; nearest metal Zn at 2.76 Å", "moved_from_there_Å": 0.08, "spin_in_s,_p_and_d": {"r²SCAN": "-0.009 0.012 0.075", "LAK": "-0.010 0.010 0.079", "HSE06": "-0.011 0.014 0.067"}, "isotropic_coupling_MHz": {"HSE06": -52.7}, "principal_values_MHz": {"HSE06": [-34.3, -53.5, -70.5]}}, {"nucleus": "¹⁷O of atom 142", "neighbours_(and_how_many_O_each_metal_has)": "Ga at 1.96 Å (5 O), Zn at 2.04 Å (4 O), Zn at 2.10 Å (5 O), In at 2.17 Å (6 O)", "from_the_defect_Å": 2.57, "in_the_perfect_film": "Zn at 2.00 Å (5 O), Zn at 2.02 Å (5 O), Zn at 2.05 Å (4 O), In at 2.18 Å (5 O)", "moved_from_there_Å": 1.16, "spin_in_s,_p_and_d": {"r²SCAN": "0.002 0.056 0.000", "LAK": "0.002 0.059 0.000", "HSE06": "0.002 0.049 0.000"}, "isotropic_coupling_MHz": {"HSE06": -10.7}, "principal_values_MHz": {"HSE06": [-1.0, -1.2, -30.0]}}, {"nucleus": "⁶⁷Zn of atom 53", "neighbours": "O at 2.03, 2.06, 2.10, 2.13 and 2.22 Å; H at 1.83 Å; nearest metal Ga at 2.86 Å", "from_the_defect_Å": 1.83, "in_the_perfect_film": "O at 1.93, 2.00, 2.05, 2.20 and 2.21 Å; nearest metal Zn at 2.84 Å", "moved_from_there_Å": 0.19, "spin_in_s,_p_and_d": {"r²SCAN": "-0.008 -0.003 0.064", "LAK": "-0.008 -0.004 0.067", "HSE06": "-0.008 -0.002 0.052"}, "isotropic_coupling_MHz": {"HSE06": -36.5}, "principal_values_MHz": {"HSE06": [-22.4, -42.1, -45.2]}}, {"nucleus": "¹¹⁵In of atom 6", "neighbours": "O at 2.08, 2.11, 2.17, 2.18, 2.33 and 2.51 Å; nearest metal Ga at 3.18 Å", "from_the_defect_Å": 3.87, "in_the_perfect_film": "O at 2.06, 2.11, 2.12, 2.20 and 2.34 Å; nearest metal In at 3.20 Å", "moved_from_there_Å": 0.16, "spin_in_s,_p_and_d": {"r²SCAN": "-0.003 -0.002 0.001", "LAK": "-0.004 -0.003 0.001", "HSE06": "-0.004 -0.002 0.001"}, "isotropic_coupling_MHz": {"HSE06": -94.7}, "principal_values_MHz": {"HSE06": [-93.1, -94.8, -96.3]}}, {"nucleus": "¹¹⁵In of atom 10", "neighbours": "O at 2.10, 2.11, 2.19, 2.26, 2.32 and 2.51 Å; nearest metal Ga at 3.22 Å", "from_the_defect_Å": 4.41, "in_the_perfect_film": "O at 2.11, 2.14, 2.19, 2.28, 2.29 and 2.51 Å; nearest metal Ga at 3.21 Å", "moved_from_there_Å": 0.07, "spin_in_s,_p_and_d": {"r²SCAN": "-0.003 -0.001 0.003", "LAK": "-0.003 -0.002 0.003", "HSE06": "-0.003 -0.001 0.003"}, "isotropic_coupling_MHz": {"HSE06": -87.8}, "principal_values_MHz": {"HSE06": [-82.7, -89.8, -91.0]}}], "ESR_pattern's_standard_deviation_mT": {"whole": {"r²SCAN": 17.6, "LAK": 17.4, "HSE06": 19.5}, "without_the_nucleus_that_adds_most": {"r²SCAN": 12.9, "LAK": 12.8, "HSE06": 13.7}}, "run_times": ["r²SCAN single point with spin, and hyperfine couplings, in VASP (169 atoms): 2,297 s on 16 vCPUs (AMD EPYC).", "LAK single point with spin, and hyperfine couplings, in VASP (169 atoms): 2,062 s on 16 vCPUs (AMD EPYC).", "HSE06 single point with spin, and hyperfine couplings, in VASP (169 atoms): 3,724 s on 32 vCPUs (AMD EPYC)."]}